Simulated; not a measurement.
{"formula": "BaCaCoO4", "space_group": "P2_1/m", "property": "electronic permittivity and Born charges", "method": {"name": "HSE06 perturbation theory, with the ions held, on the structure from r²SCAN+U (U = 2.3 eV on Co), in its magnetic order and averaged over that order's domains", "program": "dft", "known_error": "In our tests of HSE06 on 15 magnetic insulators, beside four in which it gave no value or didn't finish, the electronic permittivity was typically 6% from the measured one, and no crystal's mean error was much over 10%, except in two compounds of Eu, whose values were 20 and 51% too high."}, "notes": ["The indices and the reflectance, at normal incidence, hold well below the gap and above the vibrations, and the polarisability is by Clausius and Mossotti's relation. A single permittivity is a mean over directions, and the single index and the reflectance follow from the mean electronic permittivity. The principal indices are listed lowest first, and the birefringence is their spread.", "Tensors have x along a and y in the plane of a and b, and a Born tensor is that of the atom at its site's listed position, with a row for each direction of the field. An element's sites are numbered in the structure's order.", "The remaining notes are on the crystal's structure and ground state.", "In our tests on oxides, the gap in r²SCAN with a U missed measured ones by 0.5 eV on average, and was about as often too wide as too narrow.", "r²SCAN+U can choose the wrong magnetic order, or give one to a crystal that really has none."], "caution": "Some of these results are doubtful; see the notes after them.", "values": {"electronic_permittivity": 3.76, "refractive_index": 1.94, "principal_refractive_indices": [1.894, 1.948, 1.974], "birefringence": 0.081, "reflectance_below_the_gap": 0.102, "electronic_polarisability_Å3_per_formula_unit": 12.7, "electronic_permittivity_tensor": [[3.83, 0, 0.05], [0, 3.59, 0], [0.05, 0, 3.86]], "born_charges_e": [{"site": "Ba", "mean": 2.94, "tensor": [[2.42, 0, 0.31], [0, 2.47, 0], [-0.14, 0, 3.93]]}, {"site": "Ca", "mean": 2.21, "tensor": [[2.77, 0, -0.67], [0, 2.25, 0], [-0.02, 0, 1.63]]}, {"site": "Co", "mean": 2.27, "tensor": [[2.56, 0, 0.11], [0, 2.2, 0], [0.27, 0, 2.04]]}, {"site": "O1", "mean": -1.93, "tensor": [[-2.51, 0, 0.75], [0, -1.29, 0], [1.05, 0, -1.98]]}, {"site": "O2", "mean": -1.75, "tensor": [[-1.44, 0, -0.58], [0, -1.18, 0], [-0.85, 0, -2.63]]}, {"site": "O3", "mean": -1.87, "tensor": [[-1.9, 0.27, 0.04], [0.33, -2.23, -0.02], [-0.15, 0.05, -1.49]]}]}, "structure": {"cell": {"a": 5.673, "b": 5.771, "c": 7.158, "beta": 108.22}, "sites": [["Ba", "2e", 0.2196, 0.25, 0.4317], ["Ca", "2e", 0.3014, 0.25, 0.9589], ["Co", "2e", 0.7483, 0.25, 0.8246], ["O", "2e", 0.9388, 0.25, 0.6661], ["O", "2e", 0.9458, 0.25, 0.0687], ["O", "4f", 0.4675, 0.5115, 0.219]], "relaxed_in": "r²SCAN+U (U = 2.3 eV on Co)", "starting_structure": "a calculated one from the Alexandria database"}, "ground_state": {"method": "r²SCAN+U", "program": "dft", "energy_above_hull_meV_per_atom": 99, "magnetic_order": "antiferromagnetic"}, "notes_on_the_results": {"notes": ["The structure's stability wasn't tested in HSE06. In r²SCAN+U a vibration at Γ is imaginary, at 41i cm⁻¹."]}, "run_times": {"this_property": ["HSE06 single point (28 atoms, 12 k-points, spin-polarised): 48 s on 16 vCPUs (AMD EPYC).", "HSE06 DFPT permittivity and Born charges with their ground state (28 atoms, 12 k-points, further k-points of its own for the field's response, spin-polarised): 20 min on 32 vCPUs (Intel Xeon).", "Together these used 11 vCPU-hours."]}}